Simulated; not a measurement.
{"molecule": "InCl2(NMe2)", "what": "The cross section and rate for the ionisation of dichloro(dimethylamido)indium by electrons, with its polarisability, in the gas", "formula": "C2H6Cl2InN", "ligands": {"NMe2": "dimethylamido"}, "about": "Each species is calculated as one molecule in vacuum, in its lowest form found. Molecules are chosen to fill series, and some have never been made.", "series": ["The ions of MCl2(NMe2), in the gas", "The ions of In(NMe2)X2, in the gas", "The ions of InCl2X, in the gas", "The ions of InClₙ(NMe2), in the gas", "The ions of InCl₃₋ₙ(NMe2)ₙ, in the gas"], "method": {"structure": "The lowest form found of the neutral, a singlet, from starts that the learned potential OrbMol-v2 proposed. It was relaxed in ωB97X-D3(BJ), in PySCF.", "cross_section": "The binary-encounter-Bethe (BEB) model of Kim and Rudd (Phys. Rev. A 50, 3954), a formula with no fitted constant, on the binding and kinetic energies of Hartree–Fock orbitals from PySCF 2.15.1. Those are in def2-TZVP. The level with the largest share (99%) of the orbital that ωB97X-D3(BJ)'s ion lacks is moved to ωB97M-V's vertical ionisation energy, as is any that lies above that, and the others keep Hartree–Fock's energies, which are often too deep. The rates depend strongly on those levels, so they're rougher than the peak. It's the total over all the ions that a collision gives, but leaves out excitation followed by autoionisation. Orbitals of like energies are listed together. Atoms beyond Ne have that basis uncontracted, and SBKJC core potentials, after Huo and Kim (Chem. Phys. Lett. 319, 576). Ionisation from those cores is left out.", "on_G₀W₀'s_levels": "The same sum, on ωB97X-D3(BJ)'s orbitals in that basis, with their binding energies from PySCF's G₀W₀ (density-fitted, by analytic continuation), and with no level moved. Each estimates a band of the photoelectron spectrum, without spin–orbit coupling, though beyond about 20 eV a real band often breaks up into satellites. Levels that DFT puts deeper than 40 eV only keep DFT's energies, and are marked so. A level's make-up is Löwdin's, in the free atoms' orbitals.", "dipole_and_polarisability": "ωB97M-V without its VV10 term, in PySCF, with all electrons in x2c-TZVPPall and diffuse functions. The polarisability is the electronic part alone, from the dipole in small static fields."}, "checks_against_measurements": ["On 13 measured peak cross sections of main-group molecules (etchants, CO2 and halides of Si, Ga, Ge and Sn), BEB on Hartree–Fock's levels is off by a mean of 1.54 Å² (20.6%), and it misses the limits that were set beforehand (20% in values, 50% in their differences, and 85% of those with the right sign). Its mean signed error is -9.8%, and its largest is 3.71 Å². Its differences between related molecules are 38% off, and 10 of the 11 that are clearly not zero have the right sign. On those 13, BEB on G₀W₀'s levels is off by 22.7%, and misses the limits too. On 7 more (alcohols, oxides of nitrogen and C2H2), which are too few to judge, the two are off by 12.5% and 20.6%, or 16.1% and 19.5% with a rough value for SiMe4.", "The rates, and the cross sections away from the peak, aren't checked.", "On 240 measured photoelectron bands up to 20 eV, of 50 small closed-shell molecules with no metal (matched in order), G₀W₀ is off by a mean of 0.24 eV (1.6%) and at most 1.0 eV, which passes the limit of 3% that was set beforehand. On 58 measured first bands of closed shells, many with heavy atoms, G₀W₀ is off by a mean of 0.15 eV (1.3%) and at most 0.5 eV, which passes the limit of 3% that was set beforehand. Radicals' aren't checked.", "On 16 measured polarisabilities (of hydrides, halides, three metallocenes and OsO4), ωB97M-V is off by a mean of 0.31 Å³ (3.6%), which passes the limit of 6% that was set beforehand, as do its trends. It had no case like this one, so this counts as unchecked."], "vertical_ionisation_energy_eV": {"ωB97M-V": 8.52, "PBE0-D3(BJ)": 8.38, "r²SCAN-D4": 8.29, "B2GP-PLYP-D3(BJ)": 8.55, "CCSD(T)": 8.63}, "Hartree–Fock_orbitals_[binding_eV,kinetic_eV,electrons]": [[9.8, 41.1, 2, "moved to the ionisation energy"], [12.2, 34.5, 2], [12.4, 24.3, 4], [12.8, 22.0, 2], [13.1, 28.9, 2], [13.3, 25.8, 2], [14.4, 33.6, 2], [15.0, 27.5, 2], [15.1, 24.0, 2], [16.6, 34.6, 2], [17.1, 26.7, 2], [17.7, 28.5, 2], [22.7, 42.1, 2], [26.2, 38.9, 2], [28.1, 62.0, 4], [29.3, 119.2, 6], [30.3, 73.1, 4], [32.8, 51.7, 2], [98.7, 89.6, 6], [146.0, 59.7, 2], [306.3, 436.0, 4], [423.3, 601.9, 2]], "BEB_cross_section_Å²": {"10 eV": 0.247, "12 eV": 0.578, "15 eV": 2.21, "20 eV": 6.03, "30 eV": 11.4, "50 eV": 16.0, "70 eV": 17.1, "100 eV": 16.8, "200 eV": 13.5, "500 eV": 8.06, "1000 eV": 4.93}, "its_peak": {"eV": 76, "Å²": 17.2}, "BEB_rate_coefficient_for_Maxwellian_electrons_m³_per_s": {"kT = 2 eV": {"value": 4.3e-16, "with_the_methods'_highest_and_lowest_ionisation_energies": [4e-16, 4.7e-16]}, "kT = 3 eV": {"value": 3.3e-15, "with_the_methods'_highest_and_lowest_ionisation_energies": [3.2e-15, 3.5e-15]}, "kT = 5 eV": {"value": 2.2e-14, "with_the_methods'_highest_and_lowest_ionisation_energies": [2.1e-14, 2.2e-14]}, "kT = 10 eV": {"value": 1.1e-13, "with_the_methods'_highest_and_lowest_ionisation_energies": [1.1e-13, 1.2e-13]}}, "on_G₀W₀'s_levels": {"G₀W₀_levels_[binding_eV,kinetic_eV,electrons,make-up]": [[8.8, 42.1, 2, "69% N 2p"], [11.4, 34.8, 2, "66% Cl 3p"], [11.6, 24.7, 4, "98% Cl 3p"], [12.1, 22.2, 2, "89% Cl 3p"], [12.3, 30.3, 2, "47% Cl 3p"], [12.5, 26.7, 2, "87% Cl 3p"], [13.6, 33.8, 2, "52% C 2p, 32% H 1s"], [14.2, 28.2, 2, "59% C 2p, 38% H 1s"], [14.4, 24.4, 2, "51% Cl 3p"], [15.5, 35.9, 2, "47% C 2p, 29% N 2p"], [15.8, 26.9, 2, "52% C 2p, 25% H 1s"], [16.5, 29.2, 2, "36% C 2p, 25% N 2p"], [20.3, 43.9, 2, "30% H 1s, 21% C 2s"], [23.2, 42.4, 2, "45% C 2s, 30% H 1s"], [24.0, 70.4, 2, "47% In 4d, 40% Cl 3s"], [24.3, 78.8, 2, "56% In 4d, 37% Cl 3s"], [25.6, 117.6, 6, "95% In 4d"], [26.0, 55.8, 2, "50% Cl 3s, 42% In 4d"], [26.0, 59.5, 2, "46% In 4d, 46% Cl 3s"], [28.0, 51.6, 2, "44% N 2s, 22% C 2s"], [86.3, 89.8, 6, "100% In 4p", "DFT's"], [129.4, 60.4, 2, "99% In 4s", "DFT's"], [280.4, 435.5, 4, "99% C 1s", "DFT's"], [392.4, 601.4, 2, "100% N 1s", "DFT's"]], "BEB_cross_section_Å²": {"10 eV": 0.172, "12 eV": 0.605, "15 eV": 2.83, "20 eV": 7.14, "30 eV": 13.1, "50 eV": 18.0, "70 eV": 19.1, "100 eV": 18.6, "200 eV": 14.8, "500 eV": 8.82, "1000 eV": 5.38}, "its_peak": {"eV": 74, "Å²": 19.1}, "BEB_rate_coefficient_for_Maxwellian_electrons_m³_per_s": {"kT = 2 eV": 4.7e-16, "kT = 3 eV": 3.8e-15, "kT = 5 eV": 2.5e-14, "kT = 10 eV": 1.3e-13}, "agreement": "Its first level, at 8.85 eV, is 4% above ωB97M-V's vertical ionisation energy. Its peak is 11% above that on Hartree–Fock's levels, and its rate at kT = 3 eV is 17% above theirs."}, "in_ωB97M-V": {"dipole_moment_D": 2.77, "mean_polarisability_Å³": 14.6}, "atoms_in_ωB97X-D3(BJ)_Å": "In 0.000 0.000 0.000; Cl -1.324 -0.650 1.765; Cl -0.673 1.777 -1.294; C 2.559 -0.599 -1.485; N 1.684 -0.955 -0.387; C 2.143 -2.081 0.401; H 2.674 -1.434 -2.189; H 2.161 0.255 -2.038; H 3.561 -0.328 -1.123; H 2.238 -2.986 -0.216; H 1.443 -2.299 1.211; H 3.126 -1.879 0.850", "run_times": ["ωB97X-D3(BJ) relaxations of a neutral species, with its vibrations, and its single points in four functionals and with spin–orbit coupling, and its ions at that structure, its Hartree–Fock orbitals and its dipole in small fields, in PySCF (12 atoms): 1,126 s on 8 vCPUs (AMD EPYC).", "ωB97X-D3(BJ) single points of a neutral and its cation, with the neutral's Hartree–Fock orbitals and G0W0 levels, in PySCF (12 atoms): 194 s on 8 vCPUs (AMD EPYC)."]}